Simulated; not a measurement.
{"series": "Responses to fields and strains: AlN with 6 X on cation sites and 6 Y on cation sites, in a cell of 48 formula units, stress-free", "what_changes": "the element X", "about": "These values are gathered from the members' own records, and the series may have further members that aren't given here. A pair of members is compared in the methods that have both. The methods disagree on it if two put it in opposite orders, each by more than any stated margin, and it's otherwise too close to tell if one is within that margin. Signs are counted likewise. A percentage is null where the mean size is within the margin. Agreement between methods doesn't show that they're right.", "quantities": [{"quantity": "the wurtzite phase's static permittivity along c", "methods_and_checks": ["DFT, for one domain at 0 K, from structures that the learned potential PET-MAD proposed. Each functional has its own relaxations. Against measurements, the static permittivity of stress-free cells in r²SCAN+rVV10 had errors of −35 to +15% (9 values) in AlN and its alloys."], "members": [{"member": "B", "r²SCAN+rVV10": 11.23, "r²SCAN": 11.22, "PBEsol": 12.44, "LDA": 11.88, "HSE06": 11.12}, {"member": "In", "r²SCAN+rVV10": 11.4, "r²SCAN": 11.44, "PBEsol": 12.1, "LDA": 11.78, "HSE06": 11.26}, {"member": "Ga", "r²SCAN+rVV10": 10.86, "r²SCAN": 10.9, "PBEsol": 11.56, "LDA": 11.27, "HSE06": 10.8}], "agreement": {"margin": 0.05, "all methods": {"on_each_member's_sign": {"agree": 3, "disagree": 0}, "on_each_pair's_order": {"agree": 2, "disagree": 1}}, "r²SCAN against r²SCAN+rVV10": {"on_each_member's_sign": {"agree": 3, "disagree": 0}, "on_each_pair's_order": {"agree": 3, "disagree": 0}, "mean_difference": 0.0233, "mean_absolute_difference_as_percent_of_the_mean_size": 0.3, "mean_absolute_difference_in_changes_between_members_as_percent_of_their_mean_size": 9.3}, "PBEsol against r²SCAN+rVV10": {"on_each_member's_sign": {"agree": 3, "disagree": 0}, "on_each_pair's_order": {"agree": 2, "disagree": 1}, "mean_difference": 0.87, "mean_absolute_difference_as_percent_of_the_mean_size": 7.8, "mean_absolute_difference_in_changes_between_members_as_percent_of_their_mean_size": 94.4}, "LDA against r²SCAN+rVV10": {"on_each_member's_sign": {"agree": 3, "disagree": 0}, "on_each_pair's_order": {"agree": 2, "disagree": 1}, "mean_difference": 0.48, "mean_absolute_difference_as_percent_of_the_mean_size": 4.3, "mean_absolute_difference_in_changes_between_members_as_percent_of_their_mean_size": 50.0}, "HSE06 against r²SCAN+rVV10": {"on_each_member's_sign": {"agree": 3, "disagree": 0}, "on_each_pair's_order": {"agree": 3, "disagree": 0}, "mean_difference": -0.103, "mean_absolute_difference_as_percent_of_the_mean_size": 0.9, "mean_absolute_difference_in_changes_between_members_as_percent_of_their_mean_size": 14.8}}}, {"quantity": "the wurtzite phase's e33, in C/m²", "methods_and_checks": ["DFT, for one domain at 0 K, from structures that the learned potential PET-MAD proposed. Each functional has its own relaxations. Against measurements, the constants e of stress-free cells in r²SCAN+rVV10 had errors of −13 to +24% (14 values) in AlN and its alloys."], "members": [{"member": "B", "r²SCAN+rVV10": 1.63, "r²SCAN": 1.61, "PBEsol": 1.4, "LDA": 2.02, "HSE06": 1.66}, {"member": "In", "r²SCAN+rVV10": 1.7, "r²SCAN": 1.65, "PBEsol": 1.74, "LDA": 1.81, "HSE06": 1.7}, {"member": "Ga", "r²SCAN+rVV10": 1.66, "r²SCAN": 1.6, "PBEsol": 1.72, "LDA": 1.79, "HSE06": 1.68}], "agreement": {"margin": 0.015, "all methods": {"on_each_member's_sign": {"agree": 3, "disagree": 0}, "on_each_pair's_order": {"agree": 1, "disagree": 2}}, "r²SCAN against r²SCAN+rVV10": {"on_each_member's_sign": {"agree": 3, "disagree": 0}, "on_each_pair's_order": {"agree": 2, "disagree": 0, "too_close_to_tell": 1}, "mean_difference": -0.0433, "mean_absolute_difference_as_percent_of_the_mean_size": 2.6, "mean_absolute_difference_in_changes_between_members_as_percent_of_their_mean_size": 57.1}, "PBEsol against r²SCAN+rVV10": {"on_each_member's_sign": {"agree": 3, "disagree": 0}, "on_each_pair's_order": {"agree": 3, "disagree": 0}, "mean_difference": -0.0433, "mean_absolute_difference_as_percent_of_the_mean_size": 6.6, "mean_absolute_difference_in_changes_between_members_as_percent_of_their_mean_size": 414.3}, "LDA against r²SCAN+rVV10": {"on_each_member's_sign": {"agree": 3, "disagree": 0}, "on_each_pair's_order": {"agree": 1, "disagree": 2}, "mean_difference": 0.21, "mean_absolute_difference_as_percent_of_the_mean_size": 12.6, "mean_absolute_difference_in_changes_between_members_as_percent_of_their_mean_size": 400.0}, "HSE06 against r²SCAN+rVV10": {"on_each_member's_sign": {"agree": 3, "disagree": 0}, "on_each_pair's_order": {"agree": 3, "disagree": 0}, "mean_difference": 0.0167, "mean_absolute_difference_as_percent_of_the_mean_size": 1.0, "mean_absolute_difference_in_changes_between_members_as_percent_of_their_mean_size": 42.9}}}, {"quantity": "the wurtzite phase's d33 with its plane clamped, in pm/V", "methods_and_checks": ["DFT, for one domain at 0 K, from structures that the learned potential PET-MAD proposed. Each functional has its own relaxations. Against measurements, the constants d of stress-free cells in r²SCAN+rVV10 had errors of −22 to +28% (9 values) in AlN and its alloys."], "members": [{"member": "B", "r²SCAN+rVV10": 5.9, "r²SCAN": 5.77, "PBEsol": 6.38, "LDA": 7.29, "HSE06": 6.04}, {"member": "In", "r²SCAN+rVV10": 5.84, "r²SCAN": 5.66, "PBEsol": 6.42, "LDA": 6.36, "HSE06": 5.85}, {"member": "Ga", "r²SCAN+rVV10": 5.41, "r²SCAN": 5.24, "PBEsol": 6.09, "LDA": 6.05, "HSE06": 5.54}], "agreement": {"margin": 0.05, "all methods": {"on_each_member's_sign": {"agree": 3, "disagree": 0}, "on_each_pair's_order": {"agree": 2, "disagree": 0, "too_close_to_tell": 1}}, "r²SCAN against r²SCAN+rVV10": {"on_each_member's_sign": {"agree": 3, "disagree": 0}, "on_each_pair's_order": {"agree": 3, "disagree": 0}, "mean_difference": -0.16, "mean_absolute_difference_as_percent_of_the_mean_size": 2.8, "mean_absolute_difference_in_changes_between_members_as_percent_of_their_mean_size": 10.2}, "PBEsol against r²SCAN+rVV10": {"on_each_member's_sign": {"agree": 3, "disagree": 0}, "on_each_pair's_order": {"agree": 2, "disagree": 0, "too_close_to_tell": 1}, "mean_difference": 0.58, "mean_absolute_difference_as_percent_of_the_mean_size": 10.1, "mean_absolute_difference_in_changes_between_members_as_percent_of_their_mean_size": 40.8}, "LDA against r²SCAN+rVV10": {"on_each_member's_sign": {"agree": 3, "disagree": 0}, "on_each_pair's_order": {"agree": 3, "disagree": 0}, "mean_difference": 0.85, "mean_absolute_difference_as_percent_of_the_mean_size": 14.9, "mean_absolute_difference_in_changes_between_members_as_percent_of_their_mean_size": 177.6}, "HSE06 against r²SCAN+rVV10": {"on_each_member's_sign": {"agree": 3, "disagree": 0}, "on_each_pair's_order": {"agree": 3, "disagree": 0}, "mean_difference": 0.0933, "mean_absolute_difference_as_percent_of_the_mean_size": 1.6, "mean_absolute_difference_in_changes_between_members_as_percent_of_their_mean_size": 26.5}}}, {"quantity": "the wurtzite phase's thickness coupling kt², in %", "methods_and_checks": ["DFT, for one domain at 0 K, from structures that the learned potential PET-MAD proposed. Each functional has its own relaxations. Against measurements, the coupling of stress-free cells in r²SCAN+rVV10 had errors of −4 to +94% (7 values) in AlN and its alloys."], "members": [{"member": "B", "r²SCAN+rVV10": 8.8, "r²SCAN": 8.6, "PBEsol": 7.5, "LDA": 12.3, "HSE06": 9.2}, {"member": "In", "r²SCAN+rVV10": 9.0, "r²SCAN": 8.4, "PBEsol": 9.5, "LDA": 9.9, "HSE06": 9.1}, {"member": "Ga", "r²SCAN+rVV10": 8.5, "r²SCAN": 8.0, "PBEsol": 9.3, "LDA": 9.8, "HSE06": 8.9}], "agreement": {"margin": 0.15, "all methods": {"on_each_member's_sign": {"agree": 3, "disagree": 0}, "on_each_pair's_order": {"agree": 0, "disagree": 2, "too_close_to_tell": 1}}, "r²SCAN against r²SCAN+rVV10": {"on_each_member's_sign": {"agree": 3, "disagree": 0}, "on_each_pair's_order": {"agree": 2, "disagree": 1}, "mean_difference": -0.433, "mean_absolute_difference_as_percent_of_the_mean_size": 4.9, "mean_absolute_difference_in_changes_between_members_as_percent_of_their_mean_size": 80.0}, "PBEsol against r²SCAN+rVV10": {"on_each_member's_sign": {"agree": 3, "disagree": 0}, "on_each_pair's_order": {"agree": 2, "disagree": 1}, "mean_difference": 0.0, "mean_absolute_difference_as_percent_of_the_mean_size": 9.9, "mean_absolute_difference_in_changes_between_members_as_percent_of_their_mean_size": 420.0}, "LDA against r²SCAN+rVV10": {"on_each_member's_sign": {"agree": 3, "disagree": 0}, "on_each_pair's_order": {"agree": 1, "disagree": 1, "too_close_to_tell": 1}, "mean_difference": 1.9, "mean_absolute_difference_as_percent_of_the_mean_size": 21.7, "mean_absolute_difference_in_changes_between_members_as_percent_of_their_mean_size": 520.0}, "HSE06 against r²SCAN+rVV10": {"on_each_member's_sign": {"agree": 3, "disagree": 0}, "on_each_pair's_order": {"agree": 2, "disagree": 0, "too_close_to_tell": 1}, "mean_difference": 0.3, "mean_absolute_difference_as_percent_of_the_mean_size": 3.4, "mean_absolute_difference_in_changes_between_members_as_percent_of_their_mean_size": 60.0}}}, {"quantity": "the wurtzite phase's C33, in GPa", "methods_and_checks": ["DFT, for one domain at 0 K, from structures that the learned potential PET-MAD proposed. Each functional has its own relaxations. Against measurements, the stiffness of stress-free cells in r²SCAN+rVV10 had errors of −16 to +14% (19 values) in AlN and its alloys."], "members": [{"member": "B", "r²SCAN+rVV10": 277.0, "r²SCAN": 279.0, "PBEsol": 220.0, "LDA": 278.0, "HSE06": 275.0}, {"member": "In", "r²SCAN+rVV10": 292.0, "r²SCAN": 291.0, "PBEsol": 271.0, "LDA": 284.0, "HSE06": 291.0}, {"member": "Ga", "r²SCAN+rVV10": 306.0, "r²SCAN": 306.0, "PBEsol": 283.0, "LDA": 296.0, "HSE06": 303.0}], "agreement": {"margin": 1.5, "all methods": {"on_each_member's_sign": {"agree": 3, "disagree": 0}, "on_each_pair's_order": {"agree": 3, "disagree": 0}}, "r²SCAN against r²SCAN+rVV10": {"on_each_member's_sign": {"agree": 3, "disagree": 0}, "on_each_pair's_order": {"agree": 3, "disagree": 0}, "mean_difference": 0.333, "mean_absolute_difference_as_percent_of_the_mean_size": 0.3, "mean_absolute_difference_in_changes_between_members_as_percent_of_their_mean_size": 10.3}, "PBEsol against r²SCAN+rVV10": {"on_each_member's_sign": {"agree": 3, "disagree": 0}, "on_each_pair's_order": {"agree": 3, "disagree": 0}, "mean_difference": -33.7, "mean_absolute_difference_as_percent_of_the_mean_size": 11.5, "mean_absolute_difference_in_changes_between_members_as_percent_of_their_mean_size": 124.1}, "LDA against r²SCAN+rVV10": {"on_each_member's_sign": {"agree": 3, "disagree": 0}, "on_each_pair's_order": {"agree": 3, "disagree": 0}, "mean_difference": -5.67, "mean_absolute_difference_as_percent_of_the_mean_size": 2.2, "mean_absolute_difference_in_changes_between_members_as_percent_of_their_mean_size": 37.9}, "HSE06 against r²SCAN+rVV10": {"on_each_member's_sign": {"agree": 3, "disagree": 0}, "on_each_pair's_order": {"agree": 3, "disagree": 0}, "mean_difference": -2.0, "mean_absolute_difference_as_percent_of_the_mean_size": 0.7, "mean_absolute_difference_in_changes_between_members_as_percent_of_their_mean_size": 6.9}}}]}